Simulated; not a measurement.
{"formula": "YCuZnP2", "space_group": "P3m1", "property": "quasiparticle band gap", "method": {"name": "G₀W₀ from HSE06 with the DFT code's correction for the incomplete basis, without phonons or spin–orbit coupling, but for the values that name the coupling", "program": "The DFT code, with the basis correction from", "known_error": "In our tests on 40 compounds of Cu, G₀W₀ from HSE06 with the basis correction and the self-energy's diagonal alone missed 27 measured band gaps by 0.2 eV on average (by 5% in the median) and by 0.9 at worst, and was too wide in 20 and too narrow in 7. It lay from 0.15 eV above to 0.96 eV above the 13 measured optical gaps, which excitons can lower, and differed from them by 14% in the median. Spin–orbit coupling was included in 1 of those tests."}, "notes": ["For the gap with spin–orbit coupling, each band edge is moved as the coupling moves it in r²SCAN."], "values": {"band_gap_eV": 0.69, "gap_type": "indirect", "valence_top_at": "Γ", "conduction_bottom_at": "L", "least_direct_gap_eV": 1.56, "least_direct_gap_at": "Γ", "numerical_error_eV": 0.25, "quasiparticle_weight_at_valence_top": 0.77, "quasiparticle_weight_at_conduction_bottom": 0.79, "gap_between_the_same_states_in_HSE06_eV": 0.5, "gap_between_the_same_states_with_bare_exchange_eV": 5.4, "band_gap_with_spin_orbit_eV": 0.68, "least_direct_gap_with_spin_orbit_eV": 1.55}, "structure": {"cell": {"a": 3.954, "c": 6.54}, "sites": [["Y", "1a", 0, 0, 0], ["Cu", "1b", "1/3", "2/3", 0.3443], ["Zn", "1c", "2/3", "1/3", 0.6078], ["P", "1b", "1/3", "2/3", 0.7277], ["P", "1c", "2/3", "1/3", 0.2415]], "relaxed_in": "r²SCAN", "starting_structure": "a calculated one from the Materials Project"}, "ground_state": {"method": "r²SCAN", "program": "dft", "energy_above_hull_meV_per_atom": 0, "band_gap_eV": 0.18, "magnetic_order": "none"}, "notes_on_the_results": {"notes": ["On 144 k-points, with the screening and the empty bands cut off at 100 eV, G₀W₀'s gap is an unconverged 0.45 eV between the final edge states. Extrapolating the mesh, from 75 and 144 points, changes that by 0.00 eV. The DFT code's own correction for the incomplete basis, taken from two further runs on that finer mesh, one without it and one with it and with the program's own choice of bands and screening cutoff, changes it by +0.23 eV. The numerical error is about ±0.25 eV, mostly from the basis. The basis's share of that error isn't measured for this crystal, but is taken as 40% of the correction, and at least 0.25 eV.", "The compact d levels of Cu and Zn converge very slowly with the basis in GW, so where they form a band edge, the gap rests on the DFT code's correction for that basis, and may be off by a few tenths of an eV. Its accuracy isn't established for Zn, where the error may be larger.", "Spin–orbit coupling changes r²SCAN's gap by under 0.02 eV.", "As is usual, this G₀W₀ takes only the self-energy's diagonal, and linearises the quasiparticle equation. The weights Z are from the runs without the basis correction.", "The DFT code gives the quasiparticle levels and their correction for the basis, and our own scripts extrapolate them in k-points and interpolate them onto a denser mesh of k-points."]}, "run_times": {"this_property": ["G₀W₀@HSE06 quasiparticle energies with their ground state (5 atoms, 75 k-points, 227 bands, 100 eV screening cutoff): 64 s on 4 vCPUs (Intel Xeon).", "G₀W₀@HSE06 quasiparticle energies with their ground state (5 atoms, 144 k-points, 227 bands, 100 eV screening cutoff): 22 s on 16 vCPUs (AMD EPYC).", "r²SCAN single point with band energies (5 atoms, 288 k-points, bands at 29 k-points): 16 s on 4 vCPUs (Intel Xeon).", "G₀W₀@HSE06 quasiparticle energies without the basis correction, with their ground state (5 atoms, 144 k-points, 227 bands, 100 eV screening cutoff): 3.0 min on 4 vCPUs (Intel Xeon).", "G₀W₀@HSE06 quasiparticle energies with the basis correction, with their ground state (5 atoms, 144 k-points, 151 bands, 100 eV screening cutoff): 2.9 min on 4 vCPUs (Intel Xeon).", "r²SCAN+SOC single point with band energies (5 atoms, 196 k-points, with a search for the band edges over many further k-points): 6 s on 16 vCPUs (AMD EPYC).", "Together these used 36 vCPU-minutes."]}}